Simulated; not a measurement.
{"formula": "CsTlUCl6", "space_group": "P-31c", "property": "electric field gradients and quadrupole couplings", "method": {"name": "r²SCAN+U (U = 1 eV on uranium)", "program": "dft", "known_error": "In our tests on 74 crystals, none a known magnet or with a U, 83 quadrupole couplings lay typically 10% from the measured ones, but small ones can be far off, and in four salts with nearly degenerate d orbitals Fe's Mössbauer splittings were mostly 1.6 to 3 times too large."}, "notes": ["The gradients are for atoms at rest. Vzz is the tensor's principal value of largest size. A coupling is the size of eQVzz/h, for the isotope's tabulated quadrupole moment Q (Stone, IAEA, INDC(NDS)-0833, 2021).", "Spin–orbit coupling is left out, which can move the gradients at and beside Tl and U. In our tests it moved some heavy elements' by next to nothing, and Bi's in Bi₂Se₃ by over half.", "We haven't compared a gradient at Tl with measurement, so the known error doesn't cover it.", "The gradients are those of the magnetic state, whose order, uneven filling of the orbitals or slight distortion can give a site a gradient or an asymmetry that the structure's symmetry forbids. Where it makes a site's atoms differ, the largest is given. An NQR line leaves out the hyperfine field of that order, which would split it.", "The remaining notes are on the crystal's structure and ground state.", "The ground state's moments on uranium are the spins alone, without the orbital moments that spin–orbit coupling brings. The real moments on uranium, and their order, may be quite different, or they may vanish.", "In our tests on UO₂, CeO₂ and CeF₃, the gap in r²SCAN+U was about 1 to 3 eV too narrow (against the measured gaps in Chen and Kaltsoyannis, J. Phys. Chem. C 126, 11426, 2022; Lukens et al., Chemical Science, 2023; and Itoh et al., Journal of Luminescence, 2009).", "With spin–orbit coupling a gap in r²SCAN+U is usually too narrow, so it needn't be nearer the real one than the gap without.", "r²SCAN+U can choose the wrong magnetic order, or give one to a crystal that really has none."], "caution": "The crystal's structure or ground state is in some doubt; see the notes after the results.", "structure": {"cell": {"a": 8.242, "c": 11.183}, "sites": [["Cs", "2c", "1/3", "2/3", 0.25], ["Tl", "2b", 0, 0, 0], ["U", "2d", "2/3", "1/3", 0.25], ["Cl", "12i", 0.0799, 0.3965, 0.6145]], "relaxed_in": "r²SCAN+U (U = 1 eV on uranium)", "starting_structure": "a calculated one from the Alexandria database"}, "values": {"sites": {"Cs": {"Vzz_1e21_V_per_m2": 3.28, "asymmetry": 0.0, "isotope": "133Cs", "quadrupole_coupling_size_MHz": 0.272, "highest_NQR_line_MHz": 0.058}, "Tl": {"Vzz_1e21_V_per_m2": 8.14, "asymmetry": 0.0}, "U": {"Vzz_1e21_V_per_m2": null}, "Cl": {"Vzz_1e21_V_per_m2": 4.63, "asymmetry": 0.45, "Vzz_axis": "at 14° to its shortest bond (to U)", "isotope": "35Cl", "quadrupole_coupling_size_MHz": 9.15, "highest_NQR_line_MHz": 4.73}}}, "ground_state": {"method": "r²SCAN+U", "program": "dft", "energy_above_hull_meV_per_atom": 42, "magnetic_order": "ferromagnetic", "kind_of_order_is_decided_in_this_method": false}, "notes_on_the_results": {"notes": ["In 10²¹ V/m², Vzz comes out as +10.6 (asymmetry 0.00) at U. That isn't given as a value, since the f shell may be partly filled, and this calculation can't be relied on for which of its orbitals are filled.", "By Löwdin's projections, Cl's p orbital along the axis of Vzz holds 1.72 electrons, and the two across it 1.83 each on average. These counts move charge from anions to cations, so they compare only between sites with like neighbours, and to about 0.03 electron. In our tests an imbalance of under 0.2 electron followed the gradient poorly.", "The remaining notes are on the crystal's structure and ground state.", "The magnetic order is undecided, since the lowest states are too close to rank with confidence. The spins lie 7.3 Å or more apart and hardly couple, so they would be paramagnetic at all but the lowest temperatures.", "The gap depends on the order: in r²SCAN+U and on the same k-points, another state, with opposed spins and no net moment, has a gap that is 0.06 eV wider.", "The electrons with a U may settle in several states, and this is the lowest that a search found in this cell."]}, "run_times": {"this_property": ["r²SCAN+U single point with electric field gradients (18 atoms, 81 k-points, spin-polarised): 45 s on 16 vCPUs (Intel Xeon).", "r²SCAN+U single point (18 atoms, 81 k-points, spin-polarised): 33 s on 16 vCPUs (Intel Xeon).", "Together these used 21 vCPU-minutes."]}}